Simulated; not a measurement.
{"material": "amorphous Sn₆₃Hf₁₉Al₁₀In₈ oxide", "family": "amorphous oxide semiconductors", "design": {"base": "Sn", "second": "Al", "second_percent": 10, "third": "In", "third_percent": 8, "fourth": "Hf", "fourth_percent": 19}, "nominal_atomic_percent": {"Al": 3.44, "Hf": 6.53, "In": 2.75, "O": 65.64, "Sn": 21.65}, "method": "One cell of this glass, which learned potentials quenched from the melt and DFT then relaxed. One cell's values scatter about the glass's. Springs kept the hot anions from pairing. So fast a quench leaves more disorder than a real glass has, and the composition may really crystallise or unmix. VASP then calculated the cells in r²SCAN+rVV10 at one k-point, without spin. A cell counts as relaxed if no force is over 0.15 eV/Å. A learned potential proposes how the ions follow a strain or a field, and directions in which it slides are pinned. That can leave one cell's modulus a fifth too high. The moduli are Voigt's averages, an upper bound. Neighbours are counted within 1.32 times the cation's usual distance to its three nearest anions, and their means are over the cations. The mean bond length averages each kind of bond's median. The formation energy is from the elements' crystals and molecules, whose runs had their own cutoff and k-meshes, with no correction. The electrons' responses are plain r²SCAN's. The spectrum is of independent electrons on a finer mesh, with the empty bands raised by HSE06's shift. Tauc's line is fitted where α is 30,000 to 200,000 per cm, and no gap is given where it ends well below the cells' lowest transitions. The index is at 633 nm, from ε∞ in a finite field, with that spectrum's dispersion.", "check_against_measurements": {"summary": "Against measurements on dense films and bulk glasses of oxides and oxynitrides, this method's mean error, and its root-mean-square error in a change, were: density 1% low and 5% (45 cases); Young's modulus 18% low and 21% (29 cases); index 1% high and 3% (34 cases); dielectric constant κ 3% low and 37% (76 cases); Tauc gap 13% low and 23% (31 cases, and 1 with no value). Over amorphous materials of all sorts, they were 1% high and 2% for 50 bond lengths, and 1% high and 13% for 53 coordination numbers. No formation energy or thermal conductivity was compared.", "properties": {"density": {"bar": "met", "least_change_taken_as_resolved": "12%"}, "Young's modulus": {"bar": "missed, with an error in a change of 21% (23% among films), against a bar of 11% and 64% for predicting no change", "least_change_taken_as_resolved": "26%"}, "refractive index": {"bar": "missed, with an error in a change of 4.1% among films, against a bar of 3.5% and 19% for predicting no change", "least_change_taken_as_resolved": "7%"}, "dielectric constant κ": {"bar": "missed, with an error in a change of 37% (45% among films), against a bar of 15% and 90% for predicting no change", "least_change_taken_as_resolved": "57%"}, "mean bond length": {"bar": "missed, with an error in a change of 2.7% among films, against a bar of 2% and 22% for predicting no change", "least_change_taken_as_resolved": "4%"}, "mean coordination number": {"bar": "missed, with an error in a change of 13% (15% among films), against a bar of 10% and 69% for predicting no change", "least_change_taken_as_resolved": "17%"}}}, "atoms_in_the_cell": {"Al": 4, "Hf": 7, "In": 2, "O": 65, "Sn": 21}, "density_g_per_cm3": 7.029, "youngs_modulus_gpa": 141.762, "mean_coordination": 5.853, "mean_bond_length_angstrom": 2.062, "formation_energy_ev_per_atom": -2.321, "bulk_modulus_gpa": 125.348, "shear_modulus_gpa": 54.045, "failures": [], "structure_from_the_learned_potential": {"cubic_cell_side_angstrom": 10.689, "positions_angstrom": {"Al": [[1.332, 4.261, 5.711], [2.82, 8.162, 1.549], [7.126, 6.546, 8.277], [4.23, 9.222, 4.36]], "Hf": [[5.722, 3.541, 6.916], [8.207, 1.255, 1.224], [2.003, 3.82, 8.541], [7.627, 1.095, 8.649], [4.297, 1.405, 9.494], [9.863, 6.889, 6.376], [3.5, 0.776, 2.392]], "In": [[8.284, 9.184, 2.924], [1.07, 9.45, 4.458]], "O": [[6.174, 5.077, 8.433], [0.233, 0.513, 9.931], [6.692, 8.58, 1.632], [0.489, 4.863, 2.172], [10.422, 4.826, 6.255], [3.551, 7.399, 7.858], [0.63, 10.599, 6.272], [9.777, 10.1, 4.114], [6.723, 5.76, 3.143], [2.15, 3.203, 4.515], [4.416, 7.834, 0.655], [3.383, 9.334, 2.716], [4.3, 5.06, 2.585], [4.612, 9.919, 9.216], [7.487, 8.302, 4.697], [3.312, 0.721, 7.559], [9.984, 2.397, 1.481], [2.446, 2.831, 1.731], [6.878, 3.233, 5.145], [4.946, 5.37, 5.855], [1.785, 9.253, 8.37], [6.949, 0.331, 10.564], [9.272, 10.264, 1.363], [1.561, 0.466, 1.531], [2.319, 5.08, 6.988], [7.518, 0.673, 3.007], [9.977, 8.827, 9.776], [1.427, 2.765, 6.896], [9.369, 0.81, 7.656], [0.246, 3.502, 9.57], [7.438, 0.506, 5.812], [5.071, 3.095, 0.016], [8.748, 5.04, 0.248], [2.29, 6.59, 2.171], [4.673, 2.248, 5.713], [4.953, 2.317, 2.915], [0.899, 8.735, 2.425], [7.211, 7.534, 9.794], [9.188, 5.003, 3.797], [1.956, 8.558, 0.082], [9.184, 8.788, 6.938], [5.901, 5.497, 0.607], [4.066, 3.512, 8.253], [2.836, 5.451, 9.704], [9.79, 2.408, 4.836], [0.383, 6.329, 10.174], [7.096, 9.877, 8.382], [9.337, 7.362, 1.752], [8.849, 6.03, 8.487], [5.903, 1.891, 8.184], [10.602, 7.489, 4.614], [2.818, 8.498, 5.434], [8.1, 3.3, 7.496], [2.527, 0.36, 4.388], [8.306, 2.377, 10.062], [4.891, 7.544, 4.026], [5.041, 10.662, 3.727], [1.941, 5.671, 4.579], [2.476, 2.231, 9.741], [0.73, 7.117, 7.428], [7.531, 3.132, 2.023], [7.965, 5.745, 6.064], [5.052, 9.545, 6.055], [4.281, 0.592, 0.626], [6.396, 7.46, 6.99]], "Sn": [[0.339, 6.797, 2.782], [2.729, 1.656, 5.845], [8.764, 3.95, 5.481], [0.383, 9.728, 0.673], [7.095, 9.274, 6.489], [5.499, 6.928, 2.075], [6.178, 1.452, 4.343], [9.224, 7.024, 10.407], [9.518, 0.663, 5.6], [2.421, 4.495, 2.874], [3.626, 9.422, 7.501], [6.441, 6.532, 4.999], [4.73, 4.857, 9.785], [1.004, 2.082, 0.431], [1.794, 7.283, 9.15], [9.051, 4.033, 9.168], [6.048, 9.159, 10.424], [3.226, 6.525, 5.971], [9.253, 4.212, 2.034], [5.687, 3.828, 1.859], [10.625, 9.976, 8.156]]}}, "structure_relaxed_by_dft": {"cubic_cell_side_angstrom": 10.655, "positions_angstrom": {"Al": [[1.302, 4.219, 5.705], [2.722, 8.107, 1.592], [6.999, 6.634, 8.385], [4.221, 9.189, 4.357]], "Hf": [[5.729, 3.554, 6.886], [8.195, 1.251, 1.19], [1.99, 3.764, 8.514], [7.643, 1.127, 8.573], [4.326, 1.357, 9.417], [9.814, 6.887, 6.404], [3.518, 0.735, 2.373]], "In": [[8.273, 9.157, 2.926], [1.084, 9.405, 4.411]], "O": [[6.127, 5.097, 8.439], [0.225, 0.533, 9.886], [6.587, 8.579, 1.763], [0.517, 4.801, 2.054], [10.371, 4.791, 6.277], [3.557, 7.344, 7.86], [0.706, 10.63, 6.21], [9.78, 10.1, 4.069], [6.721, 5.736, 3.154], [2.118, 3.17, 4.494], [4.343, 7.797, 0.711], [3.34, 9.268, 2.744], [4.29, 5.012, 2.631], [4.649, 9.881, 9.107], [7.468, 8.3, 4.696], [3.322, 0.714, 7.541], [9.972, 2.366, 1.471], [2.48, 2.775, 1.728], [6.856, 3.25, 5.09], [4.934, 5.354, 5.865], [1.759, 9.204, 8.307], [6.944, 0.354, 10.49], [9.245, 10.214, 1.335], [1.606, 0.425, 1.491], [2.354, 4.989, 6.952], [7.498, 0.68, 2.968], [9.949, 8.815, 9.711], [1.393, 2.718, 6.877], [9.414, 0.916, 7.59], [0.231, 3.514, 9.528], [7.453, 0.555, 5.764], [5.034, 3.026, 0.039], [8.673, 5.059, 0.231], [2.263, 6.524, 2.205], [4.665, 2.247, 5.695], [4.929, 2.275, 2.893], [0.891, 8.639, 2.379], [7.102, 7.622, 9.874], [9.271, 5.042, 3.726], [1.973, 8.532, 0.062], [9.253, 8.817, 6.887], [5.842, 5.459, 0.613], [4.061, 3.459, 8.245], [2.787, 5.401, 9.694], [9.768, 2.441, 4.728], [0.311, 6.342, 10.166], [7.197, 9.899, 8.288], [9.259, 7.34, 1.791], [8.741, 6.103, 8.461], [5.888, 1.88, 8.141], [10.57, 7.485, 4.632], [2.809, 8.468, 5.45], [8.025, 3.334, 7.447], [2.57, 0.345, 4.339], [8.286, 2.418, 10.02], [4.845, 7.492, 4.055], [5.059, 10.596, 3.687], [1.89, 5.632, 4.577], [2.495, 2.181, 9.723], [0.782, 7.009, 7.393], [7.521, 3.127, 2.02], [7.982, 5.75, 5.969], [5.039, 9.531, 6.028], [4.429, 0.344, 0.633], [6.407, 7.459, 6.982]], "Sn": [[0.28, 6.701, 2.824], [2.714, 1.631, 5.821], [8.74, 3.968, 5.403], [0.382, 9.682, 0.641], [7.081, 9.285, 6.449], [5.448, 6.871, 2.109], [6.17, 1.442, 4.324], [9.12, 7.074, 10.403], [9.541, 0.708, 5.546], [2.401, 4.453, 2.866], [3.601, 9.361, 7.457], [6.421, 6.528, 5.006], [4.682, 4.793, 9.767], [1.017, 2.066, 0.428], [1.765, 7.237, 9.139], [9.0, 4.082, 9.112], [5.801, 9.275, 0.001], [3.189, 6.487, 5.968], [9.239, 4.194, 1.972], [5.672, 3.798, 1.867], [10.603, 10.0, 8.104]]}}, "run_times": ["melt and quench on the learned potential PET-MAD-S 1.6 (with VASP's single points, to correct its pressure), 6 runs (96 to 102 atoms): 2,020 to 4,336 s each on 16 vCPUs (AMD EPYC, Intel Xeon).", "r²SCAN+rVV10 relaxation in VASP, 6 runs (96 to 102 atoms): 1,285 to 3,394 s each on 16 vCPUs (AMD EPYC, Intel Xeon).", "r²SCAN response to a field in VASP, 4 runs (99 to 102 atoms): 2,294 to 3,506 s each on 16 vCPUs (AMD EPYC).", "r²SCAN+rVV10 force constants in VASP, 4 runs (99 to 102 atoms): 642 to 1,470 s each on 16 vCPUs (AMD EPYC, Intel Xeon).", "r²SCAN+rVV10 elastic constants in VASP, 6 runs (96 to 102 atoms): 1,382 to 2,385 s each on 16 vCPUs (AMD EPYC).", "HSE06 levels in VASP, 4 runs (99 to 102 atoms): 225 to 345 s each on 16 vCPUs (AMD EPYC, Intel Xeon).", "r²SCAN optical spectrum in VASP, 4 runs (99 to 102 atoms): 1,807 to 2,549 s each on 16 vCPUs (AMD EPYC)."]}